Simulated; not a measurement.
{"formula": "RbSbH2Cl8", "space_group": "P-1", "property": "Mössbauer parameters", "of": {"nucleus": "121Sb"}, "method": {"name": "r²SCAN+rVV10", "program": "dft", "known_error": "In our tests its isomer shifts missed 16 measured ones by 0.5 mm/s on average, and its quadrupole couplings missed 83 measured ones of various elements, three of them Sb's, by 10% in the median."}, "notes": ["The parameters are for atoms at rest. Velocities are for the γ ray of 37.13 keV. The coupling is eQVzz, for the ground level's tabulated quadrupole moment Q of −543 mb (Stone, IAEA, INDC(NDS)-0833, 2021).", "The isomer shift is against InSb, from the density at the nucleus by a straight line that is fitted to the measured shifts of 16 sites. In our tests that line put InSb itself at +0.47 mm/s, and not at zero. How well it ranks similar crystals hasn't been tested.", "Spin–orbit coupling is left out, which can move the gradients at and beside Sb. In our tests it moved some heavy elements' by next to nothing, and Bi's in Bi₂Se₃ by over half.", "The remaining notes are on the crystal's structure and ground state.", "The gap of a halide in r²SCAN+rVV10 is typically 25 to 35% too narrow, by our tests."], "caution": "The crystal's structure or ground state is in some doubt; see the notes after the results.", "values": {"sites": {"Sb": {"isomer_shift_mm_per_s": 4.75, "quadrupole_coupling_mm_per_s": -0.98, "Vzz_1e21_V_per_m2": 2.24, "asymmetry": 0.72, "Vzz_axis": "towards a neighbouring Cl"}}}, "structure": {"cell": {"a": 6.144, "b": 6.212, "c": 8.971, "alpha": 76.86, "beta": 77.47, "gamma": 77.49}, "sites": [["Rb", "1a", 0, 0, 0], ["Sb", "1b", 0, 0, 0.5], ["H", "2i", 0.4727, 0.7058, 0.2685], ["Cl", "2i", 0.1711, 0.2101, 0.26], ["Cl", "2i", 0.0816, 0.2495, 0.6389], ["Cl", "2i", 0.3557, 0.7621, 0.5244], ["Cl", "2i", 0.5316, 0.6918, 0.1221]], "relaxed_in": "r²SCAN+rVV10", "starting_structure": "a calculated one from the Alexandria database"}, "ground_state": {"method": "r²SCAN+rVV10", "program": "dft", "energy_above_hull_meV_per_atom": 32, "magnetic_order": "none"}, "notes_on_the_results": {"notes": ["By Löwdin's projections, Sb's valence shell holds 1.26 s and 2.17 p electrons, of which the p orbital along the axis of Vzz holds 0.72 electrons, and the two across it 0.72 each on average. These counts move charge from anions to cations, so they compare only between sites with like neighbours, and to about 0.03 electron. In our tests an imbalance of under 0.2 electron followed the gradient poorly. In a few test crystals an s electron was worth about −19 mm/s of shift, and a p electron +1.", "The remaining notes are on the crystal's structure and ground state.", "The crystal's relaxation moved far from the starting structure."]}, "run_times": {"this_property": ["r²SCAN+rVV10 single point with electric field gradients (12 atoms, 144 k-points): 6 s on 16 vCPUs (AMD EPYC).", "r²SCAN+rVV10 single point (12 atoms, 144 k-points): 22 s on 16 vCPUs (AMD EPYC).", "Together these used 7.5 vCPU-minutes."]}}